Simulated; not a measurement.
{"series": "Interstitials at the 30° Shockley partial (Sb core) in AlSb", "what_changes": "the defect", "about": "These values are gathered from the members' own records, and the series may have further members that aren't given here. A pair of members is compared in the methods that have both. The methods disagree on it if two put it in opposite orders, each by more than any stated margin, and it's otherwise too close to tell if one is within that margin. Signs are counted likewise. A percentage is null where the mean size is within the margin. Agreement between methods doesn't show that they're right.", "quantities": [{"quantity": "the binding energy at the best place found, with the Fermi level at mid-gap unless a note says otherwise, in eV (positive for attraction)", "methods_and_checks": ["Plane-wave PAW DFT, on periodic arrays of dislocations 1 to 4 nm apart. r²SCAN relaxed the structures, and the other methods are single points. This kind of calculation missed its small check against measurements. In Si, r²SCAN binds neutral O 44% and neutral B 90% more strongly than measured, and neutral Au 53% more weakly, though measurements average over sites. A weaker check of sites, mostly against images of nitride alloys, passed with 9 of 10: in eight cases in GaN, AlN and diamond (four from one experiment) r²SCAN puts the solute on the observed side of the core, as its size alone would, and in GaN it picks the dislocation that gathers more Al, but not the one that gathers more Mg. Binding energies in other hosts, and the charge levels, are unchecked."], "members": [{"member": "H", "note": "Its charge is −1 at the core and −1 in the perfect crystal. Its record lists doubts.", "r²SCAN": 0.91, "HSE06": 0.89, "dielectric-dependent r²SCAN hybrid": 0.96}, {"member": "Li", "note": "Its charge is −1 at the core and +1 in the perfect crystal. Its record lists doubts.", "r²SCAN": 0.89, "HSE06": 0.69, "dielectric-dependent r²SCAN hybrid": 0.86}, {"member": "Be", "r²SCAN": 1.35, "HSE06": 1.24, "dielectric-dependent r²SCAN hybrid": 1.46}, {"member": "O", "note": "Its charge is −2 at the core and −2 in the perfect crystal. Its record lists doubts.", "r²SCAN": 1.08, "HSE06": 1.04, "dielectric-dependent r²SCAN hybrid": 1.1}, {"member": "Ni", "note": "Its charge is −1 at the core and 0 in the perfect crystal. Its record lists doubts.", "r²SCAN": 0.67, "HSE06": 0.73, "dielectric-dependent r²SCAN hybrid": 0.74}, {"member": "Cu", "note": "Its charge is −1 at the core and +1 in the perfect crystal. Its record lists doubts.", "r²SCAN": 1.34, "HSE06": 1.19, "dielectric-dependent r²SCAN hybrid": 1.32}, {"member": "Zn", "r²SCAN": 1.41, "HSE06": 1.44, "dielectric-dependent r²SCAN hybrid": 1.54}], "agreement": {"margin": 0.03, "all methods": {"on_each_member's_sign": {"agree": 7, "disagree": 0}, "on_each_pair's_order": {"agree": 18, "disagree": 1, "too_close_to_tell": 2}}, "HSE06 against r²SCAN": {"on_each_member's_sign": {"agree": 7, "disagree": 0}, "on_each_pair's_order": {"agree": 18, "disagree": 1, "too_close_to_tell": 2}, "mean_difference": -0.0614, "mean_absolute_difference_as_percent_of_the_mean_size": 8.0, "mean_absolute_difference_in_changes_between_members_as_percent_of_their_mean_size": 34.5}, "dielectric-dependent r²SCAN hybrid against r²SCAN": {"on_each_member's_sign": {"agree": 7, "disagree": 0}, "on_each_pair's_order": {"agree": 19, "disagree": 0, "too_close_to_tell": 2}, "mean_difference": 0.0471, "mean_absolute_difference_as_percent_of_the_mean_size": 5.6, "mean_absolute_difference_in_changes_between_members_as_percent_of_their_mean_size": 22.1}}}]}